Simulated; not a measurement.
{"formula": "Ba2Pt5Au12", "space_group": "R-3m", "property": "electric field gradients and quadrupole couplings", "method": {"name": "r²SCAN", "program": "dft", "known_error": "These runs use's own PAW data, which differ from the ground state's."}, "notes": ["The gradients are for atoms at rest. Vzz is the tensor's principal value of largest size. A coupling is the size of eQVzz/h, for the isotope's tabulated quadrupole moment Q (Stone, IAEA, INDC(NDS)-0833, 2021). A site's number counts its element's sites in the structure's order.", "Spin–orbit coupling is left out, which can move the gradients at and beside Pt and Au. In our tests it moved some heavy elements' by next to nothing, and Bi's in Bi₂Se₃ by over half."], "caution": "Some of these results are doubtful; see the notes after them.", "structure": {"cell": {"a": 9.594, "c": 13.992}, "sites": [["Ba", "6c", 0, 0, 0.3353], ["Pt", "6c", 0, 0, 0.1005], ["Pt", "9d", 0.5, 0, 0.5], ["Au", "18f", 0.2964, 0, 0], ["Au", "18h", 0.1652, 0.8348, 0.1806]], "relaxed_in": "r²SCAN", "starting_structure": "a calculated one from the Alexandria database"}, "values": {"sites": {"Ba": {"Vzz_1e21_V_per_m2": 1.84, "asymmetry": 0.0, "isotope": "137Ba", "quadrupole_coupling_size_MHz": 10.5, "highest_NQR_line_MHz": 5.25}, "Pt1": {"Vzz_1e21_V_per_m2": -1.89, "asymmetry": 0.0}, "Pt2": {"Vzz_1e21_V_per_m2": 11.2, "asymmetry": 0.1}, "Au1": {"Vzz_1e21_V_per_m2": -19.7, "asymmetry": 0.21, "Vzz_axis": "at 18° to its shortest bond (to Pt)", "isotope": "197Au", "quadrupole_coupling_size_MHz": 261, "highest_NQR_line_MHz": 131}, "Au2": {"Vzz_1e21_V_per_m2": -21.2, "asymmetry": 0.59, "Vzz_axis": "at right angles to c", "isotope": "197Au", "quadrupole_coupling_size_MHz": 281, "highest_NQR_line_MHz": 148}}}, "ground_state": {"method": "r²SCAN", "program": "dft", "energy_above_hull_meV_per_atom": 59, "magnetic_order": "none"}, "notes_on_the_results": {"notes": ["By Löwdin's projections in the DFT code, Au1's d orbitals hold 9.73 electrons, and dxy + dx²−y² − (dxz + dyz)/2 − dz² is +0.04, with z along the axis of Vzz; Au2's d orbitals hold 9.71 electrons, and dxy + dx²−y² − (dxz + dyz)/2 − dz² is +0.04, with z along the axis of Vzz. These counts move charge from anions to cations, so they compare only between sites with like neighbours, and to about 0.03 electron. A positive imbalance makes Vzz more positive, but uneven p orbitals, which aren't counted, often outweigh it.", "The gradient at Pt1 and Pt2 is what is left of large parts that cancel.", "The gradient at Au1 and Au2 is less sure than the known error says. Those of linear gold(I) were 11 to 38% too small, and those of square-planar gold(III) up to 1.9 mm/s off, most of all where the measured one is near zero.", "At Ba, Pt1 and Pt2, a coarser mesh of k-points may change the gradient by up to a quarter, or by 0.04 × 10²¹ V/m² where it is small.", "We haven't compared a gradient at Pt1 and Pt2 with measurement, so the known error doesn't cover it."]}, "run_times": {"this_property": ["r²SCAN single point with electric field gradients (19 atoms, 9×9×9 k-mesh): 80 s on 16 vCPUs (Intel Xeon).", "r²SCAN single point with electric field gradients on a coarser k-mesh as a check (19 atoms, 256 k-points): 61 s on 4 vCPUs (Intel Xeon).", "r²SCAN single point (19 atoms, 256 k-points): 21 s on 16 vCPUs (Intel Xeon).", "Together these used 31 vCPU-minutes."]}}